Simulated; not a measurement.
{"title": "Selective deposition: binding and first reactions of SiHCl₃ [trichlorosilane] on amorphous Si₃N₄ with 4.3 NH₂ and 4.3 NH per nm²", "notation": "A star marks what is bound to the surface.", "series": [{"series": "Selective deposition: SiHCl₃ [trichlorosilane] on each surface", "what_changes": "the surface"}, {"series": "Selective deposition: each precursor on amorphous Si₃N₄ with 4.3 NH₂ and 4.3 NH per nm²", "what_changes": "the precursor"}], "method": {"slab": "The slab was cut from a glass that learned NEP potentials quenched from the melt, and that r²SCAN+rVV10 relaxed to zero stress. Its lower part is held, and the cut bonds there are capped with H. The learned PET-MAD-S 1.6 annealed both the glass and the slab's top, and r²SCAN+rVV10 then chose among several forms. For this record DFT relaxed all but the 39 held atoms of the slab's 105 (Si₃₁N₄₆H₂₈), in a periodic cell of 10.73 by 10.87 Å at 87° (1.16 nm²) that is 27.5 Å high.", "dft": "Plane-wave PAW DFT, with a cutoff of 510 eV (around which the plane waves fade out), the Γ point alone, Gaussian smearing of 0.01 eV and a dipole correction. Each gas is one molecule in a box, at the same cutoff. Structures were converged on r²SCAN+rVV10's own forces, to 0.03 eV/Å unless a doubt says otherwise, by our optimiser, in which a learned potential only chooses the next point. Each energy is then a single point with a search for lower electronic states, magnetic ones included. The values in HSE06-D3(BJ), optB88-vdW, rev-vdW-DF2 and ωB97M-V are such single points on r²SCAN+rVV10's structures, and not those methods' own minima or saddles.", "search_for_poses": "Poses of the whole molecule were proposed by the learned potential PET-MAD-S 1.6.0 and another learned potential, from 208 starts and by brief heating. DFT relaxed 7 of the lowest. The bound state is the lowest that stayed whole, of those and of the reactions' own starts, and a lower one may exist.", "search_for_reactions": "The sorts of reaction were chosen by rule, from the molecule's groups and the face's sites. Each was searched with the potential PET-MAD (PET-MAD-S 1.6, learned from r²SCAN without spin), with D3(BJ) added, from many docked starts at a few sites of each kind and from the lowest poses, by climbing from half-made bonds and by driving them. A second search with a learned potential proposed further paths. DFT followed the likeliest paths of the likeliest sorts, going by their tops and by how firmly their products are held. A product is its own path's, and a lower one may lie at another site. A saddle has a negative curvature in DFT, and was followed down on both sides. No barrier was searched for between the gas, the bound state and a path's own start, unless its outcome or doubts say so. A lower path, or another reaction altogether, may exist.", "warnings": "The optimiser's points go through the program's interface for dynamics, which can warn of a trajectory's energy whenever the search jumps to an unrelated structure. A real change of electronic state at a given structure shows against its single point, and is then listed as a doubt.", "states": "All of these are r²SCAN+rVV10's, unless a key names another method. An atom's number is its place in the cell, and a bonded neighbour is any atom within about 1.3 times the sum of the covalent radii, which at a saddle can be a mere contact. Energies count from the surface before the step, with any arriving gas far away. An imaginary wavenumber is from DFT's curvature along a direction that the optimiser's model gave, so its size is a lower limit. A slab's gap and edges are those of the whole thin slab at its k-points, surface states and underside included, so they aren't the material's own. Where a molecule has no bound empty level, its LUMO is a state of its box. The dipole is the whole cell's, and is positive where its positive end is on top. Positions are those of the molecule and the atoms that hold it, with the vacuum along +z."}, "known_errors": ["This method's transition states missed our check against measurements: r²SCAN+rVV10 put 18 of 19, mostly of small molecules on silicon and metals, lower against the gas than experiments do, and was off by 0.38 eV on average (76% of their mean size, or 3.7 decades in a rate at 250 °C), and rev-vdW-DF2 by 0.30 eV (59%). A second check judged r²SCAN+rVV10's mean errors by pass marks that we fixed beforehand. Its measurements are mostly of small molecules, and its desorptions mostly of weakly bound ones, near 200 K. The 55 free-energy barriers to desorption from metals were 22% off, mostly too high, which passes, but is no better than guessing one value for all (rev-vdW-DF2 was 30% off, mostly too low, and misses). Without Au and Ag r²SCAN+rVV10's error is 32%, which would miss. The 31 on bare oxides and graphite were 18% off, which passes (rev-vdW-DF2 was 29% off, and misses). The 20 prefactors of desorption were 1.5 decades off, mostly too high, which only just passes, but is no better than guessing one value for all. The 16 free-energy barriers to a first reaction on metals were 26% off, mostly too low, which misses (rev-vdW-DF2 was 26% off, mostly too low, and misses). The 14 free-energy barriers to a layer's decomposition on metals were 51% off, mostly too high, which misses, and is no better than guessing one value for all (rev-vdW-DF2 was 50% off, and misses). The worst was four times too high, in a perfect layer that left its fragments no free site, and 3 more layers gave no value. The 10 chances that a precursor reacts at a collision were 4.2 decades off, too high in 8, which misses, and is no better than guessing one value for all (rev-vdW-DF2 was 4.0 decades off, too high in 8, and misses). About half of those references are our estimates from the dose that saturates a face, whereas the calculation is for its best site. The 12 chances that H₂ or CH₄ reacts at a collision with a metal were 1.6 decades off, too high in 12, which passes (rev-vdW-DF2 was 1.0 decades off, too high in 10, and passes). The 43 full layers' densities were 27% off, which misses. On metals the outcome was right for 42 of 43 molecules that react on heating, and 18 of 27 that leave whole, which misses. Another 5 of its slowest cases hadn't ended. No rate was checked for a precursor of Mo, Ru or Hf, on a native oxide, or for any precursor on a layer.", "In r²SCAN+rVV10, 39 bound states moved by 0.02 eV on average (1% of the binding), and by 0.2 eV at most. The tops of 34 fastest reactions moved by 0.11 eV (11% of the barrier): four were lower by 0.1 to 0.5 eV, and three were higher, the worst by 0.8 and 1.2 eV. Once a slower reaction's top fell by 0.5 eV, which made it the fastest. Both searches share their potentials and their rules for sites, so they can miss the same path.", "Outside the rates, energies are electronic ones, extrapolated to no smearing, with no zero-point, thermal or entropy terms and no spin–orbit coupling. They hold for this slab and coverage, and the slab's size wasn't varied for this case.", "The face is one ideal slab, without steps, defects or impurities other than any that its description names, and it carries one such molecule in each cell.", "These are calculated steps on ideal slabs, and no forecast of whether or where a film grows, even where the methods agree. A rule that we built on such steps called 22 of 50 published cases of selective deposition rightly (44%), where always saying “no selectivity” gets 25.", "The Si₃N₄ slab isn't in its lowest form. The values here count from the slab as it was prepared, unless they say otherwise."], "doubts": ["This is one patch of 1.2 nm² of one glass, whose sites differ from each other and from other patches'. Its top has tetrahedra that share an edge, which may be unusually reactive.", "Some of these results are doubtful; see the notes after them."], "binding": {"value": {"quantity": "adsorption energy, which is negative where it binds. With its sign turned it's the barrier to desorption, if none lies in the way of adsorption", "eV": {"r²SCAN+rVV10": -0.93, "HSE06-D3(BJ)": -1.15, "optB88-vdW": -0.98, "rev-vdW-DF2": -0.86, "ωB97M-V": -0.95}, "agreement": "The slab's 5 methods with dispersion agree on the sign, and span 0.29 eV, or 31% of r²SCAN+rVV10's value."}, "relaxed_poses_above_the_lowest_in_r²SCAN+rVV10_eV": "0.00, 0.15, 0.15, 0.15, 0.21, 0.30, 0.40. These are the relaxations' own energies, before any search for a lower magnetic state.", "held_by": "1 bond between its Si and the face's N and 3 hydrogen bonds between its Cl and the face's H", "shortest_distances_Å": {"its Si to the face's N": 1.71, "its Cl to the face's H": 2.3}, "its_most_stretched_bond": "Si–Cl, by 16%", "states": {"the surface alone": {"bonded_neighbours_Å": {"N97": "H98 1.01, H99 1.01, Si63 1.72", "H98": "N97 1.01"}, "bader_charges_e": {"N97": -1.57, "H98": 0.38}, "gap_eV": {"r²SCAN+rVV10": 3.77, "HSE06-D3(BJ)": 4.4}, "band_edges_from_the_vacuum_eV": {"r²SCAN+rVV10": {"highest_filled": -4.53, "lowest_empty": -0.76}, "HSE06-D3(BJ)": {"highest_filled": -5.15, "lowest_empty": -0.75}}, "dipole_e_Å": 0.48}, "the free molecule": {"bonded_neighbours_Å": {"Si106": "H107 1.47, Cl108 2.03, Cl109 2.03, Cl110 2.03", "Cl108": "Si106 2.03"}, "bader_charges_e": {"Si106": 2.97, "Cl108": -0.77}, "homo_lumo_gap_eV": {"r²SCAN+rVV10": 7.45, "HSE06-D3(BJ)": 8.21}}, "the bound molecule": {"bonded_neighbours_Å": {"N97": "H98 1.01, Si106 1.71, Si63 1.72", "H98": "N97 1.01", "Si106": "H107 1.47, N97 1.71, Cl110 2.10, Cl108 2.28, Cl109 2.35", "Cl108": "Si106 2.28"}, "bader_charges_e": {"N97": -1.99, "H98": 0.39, "Si106": 2.97, "Cl108": -0.8, "sum over the atoms from the gas": -0.08}, "gap_eV": {"r²SCAN+rVV10": 4.02, "HSE06-D3(BJ)": 4.91}, "dipole_e_Å": -0.48}}, "vibrations": {"method": "r²SCAN+rVV10, harmonic, with imaginary wavenumbers written as negative", "moving_atoms": "H5Cl3N2Si", "zero_point_energy_less_the_reactants_eV": 0.08, "wavenumbers_per_cm": [3513, 3484, 3308, 2631, 2254, 1648, 1599, 1412, 1265, 982, 971, 943, 864, 712, 578, 552, 534, 474, 404, 362, 277, 266, 262, 227, 200, 191, 175, 133, 103, 95, 62, 43, 28]}, "positions_Å": "Si63 1.45 4.28 12.41; N97 1.21 4.96 13.97; H98 0.25 5.26 14.07; Si106 1.98 5.48 15.41; H107 2.40 6.83 15.82; Cl108 4.08 5.20 14.57; Cl109 -0.16 6.07 16.17; Cl110 2.22 3.99 16.85"}, "reactions": [{"sort": "exchange of its Cl with the face's N–H", "equation": "N–H* + SiHCl₃ → N–SiHCl₂* + HCl", "reacting_bonds": {"where_the_path's_search_began": "at an NH₂ bonded to one Si, with the proton brought to an NH₂ bonded to one Si", "bonds_to_form": ["Si106–N97"], "bonds_to_break": ["N97–H99", "Si106–Cl109"], "pairs_that_the_search_drew_together": ["H99–Cl109", "H99–N103"]}, "outcome": "Two saddles were found on the path.", "doubts": ["Some of these results are doubtful; see the notes after them."], "clusters": "A value “on a cluster” is the slab's in ωB97M-V, plus the named method's less ωB97M-V's on H10Cl3N3Si3, which is cut from each structure around the reacting atoms, with H on its 5 cut bonds. A gas is its own cluster. Those runs are the DFT code's, all-electron and scalar-relativistic, with the functionals in x2c-TZVPPall with added diffuse functions, and with no counterpoise correction. CCSD(T) is on restricted Hartree–Fock orbitals, with a frozen core and frozen natural orbitals, in x2c-TZVPPall, and MP2 adds the step to x2c-QZVPPall with diffuse functions, without extrapolating. Whatever the cluster leaves out, such as most of a molecule's binding by dispersion, stays the hybrid's. As a test of the cut, the change from r²SCAN+rVV10 to ωB97M-V in the barrier differs by 0.00 eV between cluster and slab, or 2% of that value.", "values": [{"quantity": "barrier, from the bound molecule to the highest later saddle", "eV": {"r²SCAN+rVV10": 0.03, "HSE06-D3(BJ)": 0.05, "optB88-vdW": 0.04, "rev-vdW-DF2": 0.05, "ωB97M-V": -0.01}, "agreement": "The slab's 5 methods with dispersion lie on both sides of zero, and span 0.06 eV."}, {"quantity": "energy of the highest later saddle, from the reactants apart", "eV": {"r²SCAN+rVV10": -0.9, "CCSD(T) on a cluster": -0.87, "HSE06-D3(BJ)": -1.1, "optB88-vdW": -0.94, "rev-vdW-DF2": -0.8, "ωB97M-V": -0.96}, "agreement": "The slab's 5 methods with dispersion agree on the sign, and span 0.30 eV, or 33% of r²SCAN+rVV10's value."}, {"quantity": "energy of an earlier saddle, which the molecule crosses as it binds, from the reactants apart", "eV": {"r²SCAN+rVV10": -0.21, "HSE06-D3(BJ)": -0.4, "optB88-vdW": -0.31, "rev-vdW-DF2": -0.17, "ωB97M-V": -0.27}, "agreement": "The slab's 5 methods with dispersion agree on the sign, and span 0.23 eV, or 110% of r²SCAN+rVV10's value."}, {"quantity": "largest rise to a saddle on the path itself, between the two states that give it in r²SCAN+rVV10", "definition": "The energy of saddle 1 less that of the path's start. It's the path's largest rise from a minimum to a later saddle.", "eV": {"r²SCAN+rVV10": 0.21, "CCSD(T) on a cluster": 0.32, "HSE06-D3(BJ)": 0.24, "optB88-vdW": 0.23, "rev-vdW-DF2": 0.2, "ωB97M-V": 0.32}, "agreement": "The slab's 5 methods with dispersion span 0.12 eV, or 57% of r²SCAN+rVV10's value."}, {"quantity": "reaction energy with all the products on the surface, from the reactants apart", "eV": {"r²SCAN+rVV10": -0.96, "CCSD(T) on a cluster": -0.92, "HSE06-D3(BJ)": -1.18, "optB88-vdW": -1.01, "rev-vdW-DF2": -0.86, "ωB97M-V": -0.99}, "agreement": "The slab's 5 methods with dispersion agree on the sign, and span 0.32 eV, or 33% of r²SCAN+rVV10's value."}, {"quantity": "reaction energy with the by-product in the gas, from the reactants apart", "eV": {"r²SCAN+rVV10": -0.08, "CCSD(T) on a cluster": -0.23, "HSE06-D3(BJ)": -0.28, "optB88-vdW": -0.2, "rev-vdW-DF2": -0.08, "ωB97M-V": -0.2}, "agreement": "The slab's 5 methods with dispersion agree on the sign, and span 0.20 eV, about a value near zero."}, {"quantity": "desorption energy of the by-product, which includes the surface's relaxation afterwards, with no barrier searched for", "eV": {"r²SCAN+rVV10": 0.88, "CCSD(T) on a cluster": 0.69, "HSE06-D3(BJ)": 0.9, "optB88-vdW": 0.81, "rev-vdW-DF2": 0.78, "ωB97M-V": 0.79}, "agreement": "The slab's 5 methods with dispersion agree on the sign, and span 0.12 eV, or 14% of r²SCAN+rVV10's value."}], "notes": ["Where two minima follow each other on the path, the saddle between them wasn't located. They can differ in conformation or in bonding."], "states": [{"state": "the path's start", "is": "a minimum", "energy_eV": -0.59, "lengths_Å": {"Si106–N97": 1.86, "N97–H99": 1.05, "Si106–Cl109": 2.29, "H99–Cl109": 3.11, "H99–N103": 1.97}, "bonded_neighbours_Å": {"N97": "H98 1.02, H99 1.05, Si106 1.86, Si63 1.87", "H99": "N97 1.05", "N103": "H105 1.01, H104 1.02, Si71 1.74", "Si106": "H107 1.46, N97 1.86, Cl110 2.06, Cl108 2.22, Cl109 2.29", "Cl109": "Si106 2.29"}, "bader_charges_e": {"N97": -1.72, "H99": 0.46, "N103": -1.54, "Si106": 2.95, "Cl109": -0.78, "sum over the atoms from the gas": -0.06}, "gap_eV": {"r²SCAN+rVV10": 4.04, "HSE06-D3(BJ)": 4.93}, "dipole_e_Å": -0.36}, {"state": "saddle 1", "is": "a saddle", "energy_eV": -0.39, "lengths_Å": {"Si106–N97": 1.8, "N97–H99": 1.3, "Si106–Cl109": 2.32, "H99–Cl109": 3.36, "H99–N103": 1.36}, "angles_deg": {"H99–N97–Si106": 106, "Cl109–Si106–N97": 86}, "imaginary_wavenumber_per_cm": 1071, "bonded_neighbours_Å": {"N97": "H98 1.02, H99 1.30, Si106 1.80, Si63 1.81", "H99": "N97 1.30", "N103": "H105 1.01, H104 1.02, Si71 1.79", "Si106": "H107 1.46, N97 1.80, Cl110 2.07, Cl108 2.23, Cl109 2.32", "Cl109": "Si106 2.32"}, "bader_charges_e": {"N97": -1.85, "H99": 0.5, "N103": -1.47, "Si106": 2.96, "Cl109": -0.79}, "gap_eV": {"r²SCAN+rVV10": 4.04, "HSE06-D3(BJ)": 4.92}, "dipole_e_Å": -0.4}, {"state": "intermediate 1", "is": "a minimum", "energy_eV": -0.93, "lengths_Å": {"Si106–N97": 1.71, "N97–H99": 3.04, "Si106–Cl109": 2.33, "H99–Cl109": 4.13, "H99–N103": 1.03}, "bonded_neighbours_Å": {"N97": "H98 1.01, Si106 1.71, Si63 1.72", "H99": "N103 1.03", "N103": "H104 1.02, H99 1.03, H105 1.06, Si71 1.83", "Si106": "H107 1.47, N97 1.71, Cl110 2.10, Cl108 2.29, Cl109 2.33", "Cl109": "Si106 2.33"}, "bader_charges_e": {"N97": -1.99, "H99": 0.47, "N103": -1.43, "Si106": 2.97, "Cl109": -0.79}, "gap_eV": {"r²SCAN+rVV10": 4.02, "HSE06-D3(BJ)": 4.91}, "dipole_e_Å": -0.49}, {"state": "intermediate 2", "is": "a minimum", "energy_eV": -0.93, "lengths_Å": {"Si106–N97": 1.72, "N97–H99": 3.19, "Si106–Cl109": 2.28, "H99–Cl109": 3.19, "H99–N103": 1.03}}, {"state": "saddle 2", "is": "a saddle", "energy_eV": -0.9, "lengths_Å": {"Si106–N97": 1.72, "N97–H99": 3.53, "Si106–Cl109": 2.38, "H99–Cl109": 3.1, "H99–N103": 1.03}, "angles_deg": {"H99–N97–Si106": 67, "Cl109–Si106–N97": 87}, "imaginary_wavenumber_per_cm": 106, "bonded_neighbours_Å": {"N97": "H98 1.01, Si106 1.72, Si63 1.73", "H99": "N103 1.03", "N103": "H104 1.02, H105 1.03, H99 1.03, Si71 1.85", "Si106": "H107 1.47, N97 1.72, Cl110 2.12, Cl108 2.25, Cl109 2.38", "Cl109": "Si106 2.38"}, "bader_charges_e": {"N97": -1.98, "H99": 0.47, "N103": -1.39, "Si106": 2.96, "Cl109": -0.78}, "gap_eV": {"r²SCAN+rVV10": 4.02, "HSE06-D3(BJ)": 4.89}, "dipole_e_Å": -0.41}, {"state": "the path's end", "is": "a minimum", "energy_eV": -0.96, "lengths_Å": {"Si106–N97": 1.7, "N97–H99": 3.99, "Si106–Cl109": 3.13, "H99–Cl109": 3.36, "H99–N103": 1.02}, "bonded_neighbours_Å": {"N97": "H98 1.02, Si106 1.70, Si63 1.74", "H99": "N103 1.02", "N103": "H99 1.02, H104 1.02, H105 1.07, Si71 1.85", "Si106": "H107 1.46, N97 1.70, Cl110 2.08, Cl108 2.08", "Cl109": "none"}, "bader_charges_e": {"N97": -2.02, "H99": 0.44, "N103": -1.4, "Si106": 3.0, "Cl109": -0.77}, "gap_eV": {"r²SCAN+rVV10": 4.03, "HSE06-D3(BJ)": 4.9}, "dipole_e_Å": -0.46}, {"state": "the surface after the step", "is": "a minimum", "lengths_Å": {"Si106–N97": 1.68}, "bonded_neighbours_Å": {"N97": "H98 1.02, Si106 1.68, Si63 1.76", "N103": "H105 1.01, H104 1.01, Si71 1.72", "Si106": "H107 1.47, N97 1.68, Cl110 2.06, Cl108 2.07"}, "bader_charges_e": {"N97": -1.98, "N103": -1.55, "Si106": 3.02}, "gap_eV": {"r²SCAN+rVV10": 3.89, "HSE06-D3(BJ)": 4.63}, "band_edges_from_the_vacuum_eV": {"r²SCAN+rVV10": {"highest_filled": -4.9, "lowest_empty": -1.02}, "HSE06-D3(BJ)": {"highest_filled": -5.53, "lowest_empty": -0.9}}, "dipole_e_Å": 0.23}, {"state": "the leaving gas", "is": "a molecule of HCl", "lengths_Å": {"H99–Cl109": 1.28}, "bonded_neighbours_Å": {"H99": "Cl109 1.28", "Cl109": "H99 1.28"}, "bader_charges_e": {"H99": 0.29, "Cl109": -0.29}, "homo_lumo_gap_eV": {"r²SCAN+rVV10": 7.77, "HSE06-D3(BJ)": 8.29}}], "positions_Å": {"saddle 2": "Si63 1.45 4.28 12.41; Si71 1.30 1.38 13.11; N97 1.32 4.93 14.00; H98 0.36 5.17 14.23; H99 1.58 1.74 15.48; N103 0.77 1.54 14.88; H104 0.37 0.64 15.15; H105 0.09 2.28 15.07; Si106 2.24 4.93 15.45; H107 2.30 6.07 16.37; Cl108 4.15 5.57 14.46; Cl109 0.24 4.30 16.59; Cl110 3.19 3.16 16.15", "the surface after the step": "Si63 1.45 4.25 12.38; Si71 1.26 1.39 13.24; N97 1.38 4.97 13.98; H98 0.71 5.74 13.99; N103 0.68 1.71 14.83; H104 -0.11 1.12 15.07; H105 1.37 1.63 15.56; Si106 2.41 5.11 15.31; H107 1.66 5.62 16.47; Cl108 3.98 6.44 15.06; Cl110 3.33 3.36 15.86"}, "notes_on_the_results": {"doubts": ["Its path starts from a form in which the molecule has made a five-fold adduct. The one way there that DFT traced has a saddle above the rest of its path, at about -0.21 eV in r²SCAN+rVV10. The bound molecule lies behind that too, so it counts in the rate from the gas, but not in the barrier from there. Another way might be lower.", "The bound molecule, or a like form of it, lies on its path, past a saddle at -0.39 eV in r²SCAN+rVV10. The top that is given is the highest after it, and its vibrations are estimated.", "At its path's end the HCl has given its proton to another atom, so its desorption energy includes its forming again."]}}, {"sort": "exchange of its H with the face's N–H", "equation": "N–H* + SiHCl₃ → N–SiCl₃* + H₂", "reacting_bonds": {"where_the_path's_search_began": "at an NH₂ bonded to one Si, whose proton is passed on by an NH₂ bonded to one Si", "bonds_to_form": ["H104–H107", "Si106–N97", "H99–N103"], "bonds_to_break": ["N103–H104", "Si106–H107", "N97–H99"]}, "outcome": "Two saddles were found on the path.", "doubts": ["Some of these results are doubtful; see the notes after them."], "values": [{"quantity": "barrier, from the bound molecule to the highest saddle", "eV": {"r²SCAN+rVV10": 0.93, "HSE06-D3(BJ)": 0.99, "optB88-vdW": 0.95, "rev-vdW-DF2": 0.93, "ωB97M-V": 1.09}, "agreement": "The slab's 5 methods with dispersion span 0.16 eV, or 17% of r²SCAN+rVV10's value."}, {"quantity": "energy of the highest saddle, from the reactants apart", "eV": {"r²SCAN+rVV10": 0.0, "HSE06-D3(BJ)": -0.15, "optB88-vdW": -0.02, "rev-vdW-DF2": 0.07, "ωB97M-V": 0.14}, "agreement": "The slab's 5 methods with dispersion disagree on the sign, and span 0.29 eV."}, {"quantity": "reaction energy with all the products on the surface, from the reactants apart", "eV": {"r²SCAN+rVV10": -1.1, "HSE06-D3(BJ)": -1.26, "optB88-vdW": -1.23, "rev-vdW-DF2": -1.04, "ωB97M-V": -1.2}, "agreement": "The slab's 5 methods with dispersion agree on the sign, and span 0.22 eV, or 20% of r²SCAN+rVV10's value."}, {"quantity": "reaction energy with the by-product in the gas, from the reactants apart", "eV": {"r²SCAN+rVV10": -1.01, "HSE06-D3(BJ)": -1.15, "optB88-vdW": -1.11, "rev-vdW-DF2": -0.95, "ωB97M-V": -1.09}, "agreement": "The slab's 5 methods with dispersion agree on the sign, and span 0.20 eV, or 20% of r²SCAN+rVV10's value."}, {"quantity": "desorption energy of the by-product, which includes the surface's relaxation afterwards, with no barrier searched for", "eV": {"r²SCAN+rVV10": 0.09, "HSE06-D3(BJ)": 0.11, "optB88-vdW": 0.12, "rev-vdW-DF2": 0.09, "ωB97M-V": 0.11}, "agreement": "The slab's 5 methods with dispersion agree on the sign, and span 0.03 eV, about a value near zero."}], "notes": ["Where two minima follow each other on the path, the saddle between them wasn't located. They can differ in conformation or in bonding."], "states": [{"state": "saddle 2", "is": "a saddle", "energy_eV": 0.0, "lengths_Å": {"H104–H107": 0.85, "Si106–N97": 1.71, "H99–N103": 1.01, "N103–H104": 1.57, "Si106–H107": 1.77, "N97–H99": 3.4}, "angles_deg": {"N103–H104–H107": 170, "Si106–H107–H104": 111, "H107–Si106–N97": 88, "H99–N97–Si106": 82, "H104–N103–H99": 109, "N97–H99–N103": 84}, "imaginary_wavenumber_per_cm": 319, "bonded_neighbours_Å": {"N97": "H98 1.02, Si106 1.71, Si63 1.76", "H99": "N103 1.01", "N103": "H99 1.01, H105 1.01, Si71 1.75", "H104": "H107 0.85", "Si106": "N97 1.71, H107 1.77, Cl108 2.08, Cl110 2.10, Cl109 2.13", "H107": "H104 0.85, Si106 1.77"}, "bader_charges_e": {"N97": -1.98, "H99": 0.4, "N103": -1.49, "H104": 0.3, "Si106": 3.03, "H107": -0.4}, "gap_eV": {"r²SCAN+rVV10": 3.97, "HSE06-D3(BJ)": 4.78}, "dipole_e_Å": -0.22}, {"state": "the path's end", "is": "a minimum", "energy_eV": -1.1, "lengths_Å": {"H104–H107": 0.75, "Si106–N97": 1.68, "H99–N103": 1.01, "N103–H104": 4.03, "Si106–H107": 5.54, "N97–H99": 4.28}, "bonded_neighbours_Å": {"N97": "H98 1.02, Si106 1.68, Si63 1.76", "H99": "N103 1.01", "N103": "H105 1.01, H99 1.01, Si71 1.72", "H104": "H107 0.75", "Si106": "N97 1.68, Cl108 2.05, Cl109 2.05, Cl110 2.05", "H107": "H104 0.75"}, "bader_charges_e": {"N97": -1.98, "H99": 0.38, "N103": -1.55, "H104": 0.02, "Si106": 3.08, "H107": -0.03}, "gap_eV": {"r²SCAN+rVV10": 3.87, "HSE06-D3(BJ)": 4.63}, "dipole_e_Å": 0.13}, {"state": "the surface after the step", "is": "a minimum", "lengths_Å": {"Si106–N97": 1.68, "H99–N103": 1.01, "N97–H99": 4.28}, "bonded_neighbours_Å": {"N97": "H98 1.02, Si106 1.68, Si63 1.76", "H99": "N103 1.01", "N103": "H105 1.01, H99 1.01, Si71 1.72", "Si106": "N97 1.68, Cl109 2.05, Cl108 2.05, Cl110 2.05"}, "bader_charges_e": {"N97": -1.98, "H99": 0.38, "N103": -1.55, "Si106": 3.08}, "gap_eV": {"r²SCAN+rVV10": 3.81, "HSE06-D3(BJ)": 4.55}, "band_edges_from_the_vacuum_eV": {"r²SCAN+rVV10": {"highest_filled": -5.04, "lowest_empty": -1.24}, "HSE06-D3(BJ)": {"highest_filled": -5.68, "lowest_empty": -1.12}}, "dipole_e_Å": 0.14}], "notes_on_the_results": {"doubts": ["By intermediate 1, Si106–Cl108 parted too. The energies include that."]}}], "rates": {"about": "Rates are by transition-state theory, from each named method's energies on r²SCAN+rVV10's structures, with a value for each temperature. The spread is the range of the methods' logarithms. rev-vdW-DF2 and optB88-vdW are close kin, so their agreement shows little. Gases are ideal, with their translation, rigid rotation, symmetry number and spin. Calculated vibrations are r²SCAN+rVV10's harmonic ones, of the whole molecule and of the surface's light atoms that it engages. A small imaginary one counts as real, and any under 50 cm⁻¹ is raised to that. Estimated vibrations come from a rule of ours, which turns a gas's rigid motions into soft vibrations and is fitted to calculated ones, so their prefactors are only typical ones. On 919 calculated states, most of them outside that fit, it misses the free energy's thermal part by 12% on average (about 13-fold in a rate at 280 °C), and by far more with bulky ligands, so it's shifted to match a like calculated state where there is one. Every site is taken to cover 0.2 nm², to match the calculated one, to ignore its neighbours and to trap each molecule that strikes it while it's empty. Desorption follows from that by detailed balance. Where an earlier saddle lies between the gas and the bound molecule, desorption has to cross that too. “At once” marks a constant over kT/h, about 10¹³ s⁻¹, where this theory fails and no spread is given. A reaction's rate is how fast an unreacted site is converted for good, if that were its only reaction. A product can fall back until its by-product leaves, or until a further step uses it up, which is assumed to take a second. Only the time that a site spends unreacted is counted, so a rate can exceed that step's. The rate includes the wait for a molecule, so it can't exceed the collisions, and methods that all reach that limit may still differ on the barrier. Tunnelling, other conformers and a weakly bound molecule's free gliding are left out, so the spread isn't the whole error. These are single steps on an ideal face, and not rates of growth.", "celsius": [150, 250, 350, 450], "gas_pressure_Pa": 10, "log10_collisions_with_a_site_per_second": [4.3, 4.3, 4.3, 4.2], "the_whole_molecule": {"vibrations": "calculated", "entropy_of_adsorption_J_per_mol_K_at_250_C_and_1_bar": -189, "desorption": {"log10_prefactor_per_second_at_250_C": 13.3, "arrhenius_activation_energy_eV_at_250_C": {"r²SCAN+rVV10": 0.72, "rev-vdW-DF2": 0.7, "optB88-vdW": 0.67, "HSE06-D3(BJ)": 0.75, "ωB97M-V": 0.68}, "log10_rate_constant_per_second": {"r²SCAN+rVV10": [4.7, 6.3, 7.5, 8.3], "rev-vdW-DF2": [5.0, 6.6, 7.7, 8.4], "optB88-vdW": [5.3, 6.8, 7.9, 8.6], "HSE06-D3(BJ)": [4.3, 6.0, 7.2, 8.1], "ωB97M-V": [5.2, 6.7, 7.8, 8.5], "spread": [1.0, 0.8, 0.7, 0.5]}}, "log10_share_of_sites_taken_if_it_did_not_react": {"r²SCAN+rVV10": [-4.0, -5.9, -7.2, -8.1], "rev-vdW-DF2": [-4.8, -6.6, -7.7, -8.6], "optB88-vdW": [-3.4, -5.4, -6.8, -7.8], "HSE06-D3(BJ)": [-1.4, -3.8, -5.4, -6.6], "ωB97M-V": [-3.7, -5.7, -7.0, -7.9], "spread": [3.4, 2.8, 2.3, 2.0]}}, "reactions": [{"equation": "N–H* + SiHCl₃ → N–SiHCl₂* + HCl", "vibrations": "calculated and estimated", "over_its_transition_state_from_the_bound_molecule": {"log10_prefactor_per_second_at_250_C": 13.5, "arrhenius_activation_energy_eV_at_250_C": {"r²SCAN+rVV10": 0.08, "rev-vdW-DF2": 0.1, "optB88-vdW": 0.09, "HSE06-D3(BJ)": 0.09}, "log10_rate_constant_per_second": {"r²SCAN+rVV10": [12.5, 12.7, 12.8, 12.9], "rev-vdW-DF2": [12.3, 12.5, 12.7, 12.8], "optB88-vdW": [12.5, 12.7, 12.8, 12.9], "HSE06-D3(BJ)": [12.4, 12.6, 12.7, 12.9], "ωB97M-V": ["at once", "at once", "at once", "at once"]}}, "log10_reverse_rate_constant_per_second": {"r²SCAN+rVV10": [11.7, 12.0, 12.2, 12.3], "rev-vdW-DF2": [11.7, 12.0, 12.2, 12.4], "optB88-vdW": [11.6, 11.9, 12.1, 12.3], "HSE06-D3(BJ)": [11.5, 11.9, 12.1, 12.3], "ωB97M-V": [12.1, 12.3, 12.5, 12.6], "spread": [0.6, 0.4, 0.4, 0.3]}, "desorption_of_its_by_product": {"log10_prefactor_per_second_at_250_C": 16.5, "arrhenius_activation_energy_eV_at_250_C": {"r²SCAN+rVV10": 0.72, "rev-vdW-DF2": 0.63, "optB88-vdW": 0.66, "HSE06-D3(BJ)": 0.74, "ωB97M-V": 0.63}, "log10_rate_constant_per_second": {"r²SCAN+rVV10": [7.8, 9.5, 10.6, 11.4], "rev-vdW-DF2": [8.9, 10.4, 11.4, 12.0], "optB88-vdW": [8.6, 10.1, 11.1, 11.9], "HSE06-D3(BJ)": [7.6, 9.3, 10.4, 11.3], "ωB97M-V": [8.9, 10.4, 11.3, 12.0], "spread": [1.3, 1.1, 1.0, 0.7]}}, "log10_chance_that_a_colliding_molecule_reacts_before_it_leaves": {"r²SCAN+rVV10": [-3.6, -3.8, -4.0, -4.0], "rev-vdW-DF2": [-4.2, -4.3, -4.3, -4.4], "optB88-vdW": [-2.5, -2.9, -3.2, -3.3], "HSE06-D3(BJ)": [-1.4, -2.0, -2.4, -2.7], "ωB97M-V": [-2.9, -3.3, -3.5, -3.6], "spread": [2.8, 2.3, 1.9, 1.7]}, "log10_rate_per_site_per_second_if_it_were_the_only_reaction": {"r²SCAN+rVV10": [0.7, 0.5, 0.3, 0.2], "rev-vdW-DF2": [0.2, 0.0, -0.1, -0.1], "optB88-vdW": [1.9, 1.4, 1.1, 0.9], "HSE06-D3(BJ)": [2.9, 2.3, 1.8, 1.5], "ωB97M-V": [1.4, 1.0, 0.8, 0.6], "spread": [2.7, 2.3, 1.9, 1.6]}}, {"equation": "N–H* + SiHCl₃ → N–SiCl₃* + H₂", "vibrations": "calculated and estimated", "over_its_transition_state_from_the_bound_molecule": {"log10_prefactor_per_second_at_250_C": 12.8, "log10_rate_constant_per_second": {"r²SCAN+rVV10": [2.1, 4.2, 5.5, 6.6], "rev-vdW-DF2": [2.2, 4.2, 5.6, 6.6], "optB88-vdW": [1.8, 3.9, 5.3, 6.4], "HSE06-D3(BJ)": [1.4, 3.5, 5.0, 6.1], "ωB97M-V": [0.2, 2.6, 4.2, 5.4], "spread": [2.0, 1.6, 1.4, 1.2]}}, "log10_rate_per_site_per_second_if_it_were_the_only_reaction": {"r²SCAN+rVV10": [-1.8, -1.7, -1.6, -1.5], "rev-vdW-DF2": [-2.7, -2.4, -2.2, -2.0], "optB88-vdW": [-1.6, -1.5, -1.5, -1.4], "HSE06-D3(BJ)": [0.0, -0.2, -0.4, -0.5], "ωB97M-V": [-3.5, -3.1, -2.8, -2.5], "spread": [3.5, 2.9, 2.4, 2.0]}}]}, "notes_on_the_results": {"doubts": ["One of the face's protons moved to, or well towards, another atom under the bound molecule. The binding includes that, and no barrier to it was searched for."]}, "run_times": ["placing of the adsorbate's starts, by geometry alone: 3 s on 4 vCPUs (AMD EPYC).", "relaxations with a learned potential, and not DFT, 2 runs (110 atoms): 2 to 41 s each on one shared H100.", "anneals by molecular dynamics, and relaxations with a learned potential, and not DFT, 3 runs (108 to 110 atoms): 51 to 72 s each on one shared H100.", "search for poses with the learned potential PET-MAD-S 1.6.0 and D3 (110 atoms): 801 s on 16 vCPUs (Intel Xeon).", "r²SCAN+rVV10 relaxation, with the learned potential PET-MAD choosing the steps, 15 runs (105 to 110 atoms): 28 to 243 s each on 16 vCPUs (AMD EPYC, Intel Xeon).", "r²SCAN+rVV10 single point, with a search for lower electronic states, 23 runs (105 to 110 atoms): 32 to 127 s each on 16 vCPUs (AMD EPYC, Intel Xeon).", "r²SCAN+rVV10 relaxation of a molecule in the DFT code, with the learned potential PET-MAD choosing the steps, 3 runs (2 to 5 atoms): 19 to 26 s each on 8 vCPUs (AMD EPYC, Intel Xeon).", "r²SCAN+rVV10 single point of a molecule in the DFT code, with a search for lower electronic states, 3 runs (2 to 5 atoms): 15 to 28 s each on 8 vCPUs (AMD EPYC).", "search for the step's paths with the learned potential PET-MAD and D3(BJ), 2 runs (110 atoms): 4,768 to 7,757 s each on 16 vCPUs (AMD EPYC).", "first guesses at the step's saddles with the learned potential PET-MAD and D3(BJ), 2 runs (110 atoms): 540 to 834 s each on 16 vCPUs (AMD EPYC).", "searches for saddles and their ends with a learned potential, and not DFT, 6 runs (110 atoms): 20 to 318 s each on one shared H100.", "turning groups about their bonds, with no energies, 2 runs: 3 s each on 4 vCPUs (AMD EPYC).", "checks of the proposed structures with the learned potential PET-MAD and D3(BJ), 2 runs (110 atoms): 382 to 572 s each on 8 vCPUs (Intel Xeon).", "r²SCAN+rVV10 search for saddles and their ends in the DFT code, with the learned potential PET-MAD choosing the steps, 2 runs (110 atoms): 753 to 1,098 s each on 32 vCPUs (Intel Xeon).", "rev-vdW-DF2 single point of a molecule in the DFT code, with a search for lower electronic states, 3 runs (2 to 5 atoms): 12 to 17 s each on 8 vCPUs (AMD EPYC).", "optB88-vdW single point of a molecule in the DFT code, with a search for lower electronic states, 3 runs (2 to 5 atoms): 8 to 17 s each on 8 vCPUs (AMD EPYC).", "HSE06-D3(BJ) single point of a molecule in the DFT code, with a search for lower electronic states, 3 runs (2 to 5 atoms): 13 to 19 s each on 8 vCPUs (AMD EPYC).", "ωB97M-V single point of a molecule in the DFT code, with a search for lower electronic states, 3 runs (2 to 5 atoms): 28 to 201 s each on 8 vCPUs (AMD EPYC, Intel Xeon).", "rev-vdW-DF2 single point, with a search for lower electronic states, 3 runs (105 to 110 atoms): 24 to 26 s each on 16 vCPUs (AMD EPYC).", "optB88-vdW single point, with a search for lower electronic states, 3 runs (105 to 110 atoms): 23 to 62 s each on 16 vCPUs (AMD EPYC, Intel Xeon).", "HSE06-D3(BJ) single point, with a search for lower electronic states (105 atoms): 13 s on one H200.", "ωB97M-V single point, with a search for lower electronic states (105 atoms): 25 s on one H200.", "rev-vdW-DF2 single points on 6 structures in the DFT code, with a search for lower electronic states, 2 runs (110 atoms): 189 to 212 s each on 16 vCPUs (Intel Xeon).", "optB88-vdW single points on 6 structures in the DFT code, with a search for lower electronic states, 2 runs (110 atoms): 192 to 350 s each on 16 vCPUs (AMD EPYC, Intel Xeon).", "HSE06-D3(BJ) single points on 6 structures in the DFT code, with a search for lower electronic states, 2 runs (110 atoms): 625 to 731 s each on 16 vCPUs (AMD EPYC).", "ωB97M-V single points on 6 structures in the DFT code, with a search for lower electronic states, 2 runs (110 atoms): 3,129 to 3,157 s each on 16 vCPUs (Intel Xeon).", "r²SCAN+rVV10 force constants by finite differences in the DFT code, 8 runs (105 to 110 atoms): 101 to 1,791 s each on 16 vCPUs (AMD EPYC, Intel Xeon).", "r²SCAN+rVV10 force constants by finite differences in the DFT code, 2 runs (2 to 5 atoms): 31 to 114 s each on 8 vCPUs (AMD EPYC).", "HSE06-D3(BJ) single point, with a search for lower electronic states, 2 runs (110 atoms): 249 to 318 s each on 16 vCPUs (Intel Xeon).", "ωB97M-V single point, with a search for lower electronic states, 2 runs (110 atoms): 670 to 1,235 s each on 16 vCPUs (Intel Xeon).", "single points of a molecule or a capped cluster in HSE06-D3(BJ), ωB97M-V, r²SCAN+rVV10, in a triple-zeta basis, in the DFT code, 9 runs (2 to 19 atoms): 4 to 16 s each on 8 vCPUs (AMD EPYC).", "CCSD(T) of a molecule or a capped cluster in a triple-zeta basis, with MP2 in a quadruple-zeta one, in the DFT code, 3 runs (2 to 14 atoms): 4 to 112 s each on 8 vCPUs (AMD EPYC).", "CCSD(T) of a molecule or a capped cluster in a triple-zeta basis, with MP2 in a quadruple-zeta one, in the DFT code, 6 runs (17 to 19 atoms): 112 to 501 s each on 16 vCPUs (AMD EPYC, Intel Xeon).", "r²SCAN+rVV10 search for saddles and their ends in the DFT code, with the learned potential PET-MAD choosing the steps (110 atoms): 589 s on 16 vCPUs (Intel Xeon)."]}